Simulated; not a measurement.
{"formula": "K2Li2USe4", "space_group": "C2/m", "property": "refractive index and optical absorption", "method": {"name": "r²SCAN+rVV10 by independent particles, moved to HSE06's gap, without excitons, local fields, phonons or spin–orbit coupling", "program": "dft", "known_error": "We have no test on magnets, and in our tests on 54 other crystals with direct gaps over 1.2 eV, it missed the refractive index measured below the gap by 3% on average."}, "notes": ["Spin–orbit coupling, which is left out, splits a partly filled f shell, and may change the gap and this spectrum markedly.", "The onsets share the error of HSE06's gap. We have no test on such magnets, and in our tests on four magnetic dioxides of actinides HSE06 missed the measured gap by 0.3 eV on average.", "Coordinates of k are in the reciprocal axes of the conventional cell.", "The remaining notes are on the crystal's structure and ground state.", "A partly filled 5f shell has several states in r²SCAN, and a calculation can end in one that is up to 0.1 eV per atom above the lowest, with another gap and another ranking of the magnetic orders.", "The ground state's moments on uranium are the spins alone, without the orbital moments that spin–orbit coupling brings. The real moments on uranium, and their order, may be quite different, or they may vanish.", "r²SCAN puts the filled 5f levels of uranium too high and the empty ones too low, so the real gap may be much wider than r²SCAN's.", "With spin–orbit coupling a gap in r²SCAN+rVV10 is usually too narrow, so it needn't be nearer the real one than the gap without.", "r²SCAN+rVV10 can choose the wrong magnetic order, or give one to a crystal that really has none."], "caution": "Some of these results are doubtful; see the notes after them.", "values": {"refractive_index_at_long_wavelengths": 2.13, "electronic_permittivity": 4.53, "refractive_index_at_589_nm": 2.23, "refractive_index_at_589_nm_by_polarisation": {"at 3° from c": 2.12, "nearly perpendicular to the bc plane": 2.21, "along b": 2.36}, "birefringence_at_long_wavelengths": 0.155, "birefringence_at_589_nm": 0.235, "abbe_number": null, "onset_of_direct_absorption_at_1_per_μm_eV": 2.71, "onset_above_band_gap_eV": 0.43, "onset_of_direct_absorption_at_10_per_μm_eV": 3.18, "direct_absorption_at_589_nm_per_μm": 0, "efficiency_of_an_ideal_solar_cell_0.5_μm_thick_by_direct_absorption_percent": 7.5}, "structure": {"cell": {"a": 15.255, "b": 4.236, "c": 7.697, "beta": 110.51}, "sites": [["K", "4i", 0.1367, 0, 0.5624], ["Li", "4i", 0.3173, 0, 0.0106], ["U", "2a", 0, 0, 0], ["Se", "4i", 0.1969, 0, 0.1774], ["Se", "4i", 0.4838, 0, 0.2384]], "relaxed_in": "r²SCAN+rVV10", "starting_structure": "a calculated one from the Alexandria database"}, "ground_state": {"method": "r²SCAN+rVV10", "program": "dft", "energy_above_hull_meV_per_atom": 0, "magnetic_order": "ferromagnetic", "kind_of_order_is_decided_in_this_method": false}, "notes_on_the_results": {"notes": ["Every transition is moved up by 1.79 eV, which makes the least direct gap 2.45 eV, as in HSE06. The band gap in HSE06 is 2.28 eV, and without phonons nothing is absorbed between the two.", "The transition across r²SCAN+rVV10's least direct gap, at the zone-boundary point k = (1, 0, 0), is forbidden or nearly so: its Kane energy 2|p|²/m is under 0.01 eV. The first transition at that point whose mean Kane energy is 1 eV or more lies 2.42 eV higher.", "Some polarisation reaches 1 per μm at 2.67 eV, and at 3.03 eV all of them do, a spread of 0.36 eV. The first polarisation lies along b and the last at 18° from a, 90° apart.", "Up to 9 eV, the mean ε₂, smoothed by 0.1 eV, has peaks of 2.1 at 3.3 eV, 5.8 at 6.4 eV and 6.7 at 8.6 eV.", "The mean index rises by 0.1152 from 656 to 486 nm, for an Abbe number of 10.7, which doesn't count, since the crystal absorbs at or near those wavelengths.", "Sunlight (AM1.5G) offers 9.2 mA/cm² above the band gap of 2.28 eV, of which a film 500 nm thick on a mirror, with no reflection at its front, absorbs 4.2 by direct transitions. With only the radiative loss of a perfect absorber with that gap, a film's efficiency would be 7.5%. That is as uncertain as the absorption near the edge.", "The shift exceeds the gap that it corrects, so the strength of the absorption near the edge is uncertain. Where that absorption is strong, the index is uncertain too, even at long wavelengths. In a magnet one shift for all transitions is crude, and those within an ion's own shell, which colour many such crystals, are missing. With uranium, spin–orbit coupling could lower the edge by anything from almost nothing to about 1.2 eV, and no value from this spectrum is corrected for that. If p, d or f levels of uranium form a band edge, spin–orbit coupling mixes them, which can brighten a weak or forbidden transition, though not one that parity forbids, and can shrink the spread between polarisations. r²SCAN+rVV10 misplaces the f levels of uranium, so the transitions from or to them are unreliable.", "The remaining notes are on the crystal's structure and ground state.", "The magnetic order is undecided, since the states that were compared may fill their orbitals differently.", "The gap depends on the magnetic order: on the k-points of the final runs in r²SCAN+rVV10, an order with opposed spins at +3.9 meV per U has a gap about 0.4 eV wider than the given order's."]}, "run_times": {"this_property": ["HSE06 single point with band energies, 2 runs (9 atoms, 36 k-points, bands at 7 k-points, spin-polarised): 3.3 to 9.5 min each on 16 vCPUs (AMD EPYC).", "PBEsol+U single point, 2 runs (9 atoms, 12 k-points, spin-polarised): 6 to 15 s each on 4 vCPUs (AMD EPYC).", "PBEsol+U search for the lowest filling of the orbitals (9 atoms, 12 k-points, spin-polarised, light settings): 66 s on 4 vCPUs (AMD EPYC).", "r²SCAN+rVV10 single point with independent-particle optics, 2 runs (9 atoms, 192 k-points, spin-polarised): 4.3 min (1 k-point for the optics, 27 empty bands) and 8.0 min (55 empty bands, k·p interpolation between the k-points) on 16 vCPUs (AMD EPYC).", "Together these used 6.8 vCPU-hours."]}}